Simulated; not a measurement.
{"formula": "Lu2NS", "space_group": "P6_3/mmc", "property": "Bader charges", "method": {"name": "r²SCAN, with Bader's analysis of the density", "program": "our DFT code", "known_error": "In our tests on over 100 crystals, our DFT code's and VASP's mean charges of an element differed by 0.01 e in the median, and by about 0.3 e at most, in perchlorates, where our DFT code's match a calculation with all the electrons."}, "notes": ["A Bader charge is not an oxidation state: in a salt it's usually smaller, and in an alloy it also counts how the atoms share the space.", "Our own script averages the atoms' charges, and gives any maximum of the density on a bond between two like atoms of a non-metal or metalloid to those atoms.", "Electrons between the atoms, as in an electride, count as an atom's unless the density has a maximum there."], "values": {"mean_charges_e": {"Lu": 1.76, "N": -2.04, "S": -1.48}, "mean_basin_volumes_Å3": {"Lu": 13.3, "N": 15.3, "S": 23.1}}, "structure": {"cell": {"a": 3.496, "c": 12.272}, "sites": [["Lu", "4f", "1/3", "2/3", 0.6024], ["N", "2a", 0, 0, 0], ["S", "2c", "1/3", "2/3", 0.25]], "relaxed_in": "r²SCAN", "starting_structure": "a calculated one from the Open Quantum Materials Database"}, "ground_state": {"method": "r²SCAN", "program": "our DFT code", "energy_above_hull_meV_per_atom": 16, "magnetic_order": "none"}, "run_times": {"this_property": ["Our DFT code, r²SCAN single point with Bader charges (8 atoms, 784 k-points): 13 s on 4 vCPUs (AMD EPYC)."]}}